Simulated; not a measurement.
{"film": "amorphous In–Ga–Zn oxide (In:Ga:Zn = 1:4:1)", "defect": "one H in an oxygen vacancy", "series": "Single H atoms in oxygen vacancies in amorphous In–Ga–Zn oxide (In:Ga:Zn = 1:4:1), from site to site", "method": "Plane-wave PAW DFT in our DFT code, at the one k-point (¼, ¼, ¼) and at the film's own fixed lattice. r²SCAN found the structures, with the middle of a smooth cutoff at 330 eV in the searches and then at 540 eV. HSE06, DD-PBE0 and HISS are single points at those structures, at 510 eV. DD-PBE0 has 1/ε∞ = 0.294 of exact exchange, by the film's calculated ε∞, and HISS is a double range-separated hybrid. An even number of electrons was relaxed without spin, and then tested for a lower magnetic state in r²SCAN, but in the hybrids only at saddles with a narrow gap. \"HSE06, relaxed\" is no single point, but has each structure converged again in HSE06. At each charge DFT relaxed starting structures about the site, and for a full shell that stayed there a learned potential proposed more. The lowest form at the site was taken, which needn't be the lowest in the cell. Where hops were searched, it then settled, step by step, into any lower minimum that it reaches with its electrons kept, either over less than 0.2 eV or, if that minimum is no hop away, by a way no higher than its lowest hop. Values are for the settled form unless they say otherwise. Only forms with the H on metal were searched, and a hydroxyl beside trapped electrons may lie lower. Further electrons count as the defect's if a metal within 4.2 Å of the H has a good share of them, so their trap may be a new bond beside it. Some starts at −1 moved metals or an O by 1 to 3 Å to make room for one, and how fast such a form arises is unknown. The learned potential followed up only the first round of those starts, and only where that gave a new or lower form. A formation energy has the Fermi level at the conduction edge, counts O from ½O₂ and H from ½H₂ at rest, and has Kumagai and Oba's correction for a charge's images. A level (q/q′) is the Fermi level at which those charges tie. Levels are counted from the same method's conduction edge in the perfect cell, with its atoms at rest, so a negative one is in the gap and a positive one in the band. That edge is at Γ, from a 2×2×2 mesh. Electrons that spread over more than a quarter of the atoms are the band's, and give no value. Atoms' shares and charges, lengths and harmonic wavenumbers are r²SCAN's. A free energy adds the ideal gas and three modes for each atom that comes or goes, and no other change in the film's vibrations or edges. To see whether the glass itself had relaxed, each full shell's form was undone, with any missing O put back in the best of up to 25 holes. A form one hop away wasn't, and may include such a gain. It's the end of one of the lowest few hops, and others may end lower. In, Ga and Zn count as bonded to O within 2.65, 2.35 and 2.5 Å, and to H within 2.45, 2.2 and 2.25. A bond to O is broken or made if it passes that by 0.15 Å on both sides. Coordinates are in Å from the O, the vacant site, the H or the middle of two H.", "film's_making": "The film is modelled by 8 cubic, periodic and stoichiometric cells of 174 atoms, with no surface and no hydrogen of their own. A learned potential cooled each from a melt, at 10 K/ps from 1,900 to 700 K, at no pressure. r²SCAN relaxed the cells to zero pressure, though a cube keeps a shear stress of about 1 GPa, and aged them: it put a vacancy (neutral, and +2) or a proton at each O, or a hydride beside each metal atom, relaxed, undid that and relaxed again, and kept any form that was over 0.04 eV lower with no O–O or metal–metal bond. A wider search can still find lower ones. A sputtered or ALD film isn't made so, and its structure may differ.", "known_errors": "At 34 sites r²SCAN's search was repeated with twice the effort and another seed. Of their 60 forms, 49 kept their energy within 0.05 eV. Seven came out lower, by up to 0.4 eV (about 30% of r²SCAN's gap), and four higher, by up to 0.75. Forms in five compositions were relaxed again in cells eight times as large, in r²SCAN at the lower cutoff and with no new search. Some bare vacancies then gave their electrons to the band, and fell by 0.4 to 1.5 eV (30% of r²SCAN's gap or more), so the small cell can hold forms that a film wouldn't. They were all three neutral ones whose filled level lay within 0.3 eV of the conduction edge, three of 13 from there to 0.7, and seven of nine at +1 within 0.6, but none of 13 deeper forms. With electrons kept at the defect, 39 levels moved by 0.05 eV (root mean square; 4% of that gap), and 81 formation energies by 0.06, but 20 others, in which more than five atoms move over 0.5 Å, by 0.18 (15%). At the same structures, 16 r²SCAN levels differed in VASP by 0.04 eV, and 40 formation energies by 0.07 (root mean squares; 3 and 5% of the gap). From each method's conduction edge, 29 levels lay on average 0.57 eV higher in r²SCAN than in the RPA with G₀W₀'s edge, and 0.40 higher in HSE06 (19 and 14% of G₀W₀'s gap). DD-PBE0's and HISS's differed from the RPA's by 2 and 5% of it (root mean squares), though their gaps are 17% wider. Those tests were made before starts that rearrange the film were added at −1. With about twice the starts, that form's energy then stayed within 0.05 eV at 11 of 16 sites, fell at two, by up to 0.7 eV (about half of r²SCAN's gap), and rose at three, by up to 0.5. In cells eight times as large, 20 forms with two electrons trapped beside one H were relaxed again too. Five of the nine whose filled level lay over r²SCAN's conduction edge or within 0.3 eV of it gave them to the band, but none of 11 deeper ones. With their electrons kept, their levels moved by 0.05 eV (root mean square; 3% of r²SCAN's gap). ", "lab_check": "We found no measured thermodynamic level or formation energy of this defect in an amorphous film, so those and their trends with composition are unchecked. In crystalline ZnO, r²SCAN makes H on an O site a shallow donor, as is observed. Five of hydrogen's harmonic wavenumbers in crystalline ZnO and In₂O₃ were 5.3% from measured ones in r²SCAN (root mean square, with the stretches' anharmonicity taken out), which just misses our bar of 5%. This defect's two were 8% low and 5% high. HSE06's gap of amorphous InGaZnO₄ is 21% under measured ones, and DD-PBE0's and HISS's are 8 to 9% over.", "cell": {"atoms": "In12 Ga48 Zn12 O102", "side_Å": 12.91, "film's_density_g/cm³": 5.53}, "site": "cell 1, site 158 (InGa2), an O that was chosen at random, apart from its cell's others", "that_O_in_the_perfect_film": {"its_metals_(and_how_many_O_each_has)": "Ga at 1.83 Å (4 O), Ga at 1.87 Å (5 O), In at 2.25 Å (6 O)", "Bader_charge_e": -1.32, "electron's_potential_energy_over_the_mean_at_O_eV": 0.14, "atoms_within_3.5_Å_xyz": "O 0.00 0.00 0.00; Ga 1.74 0.35 -0.46; Ga -1.64 -0.34 -0.84; In -0.55 -0.13 2.18; O -2.13 -1.07 1.12; O 1.81 0.33 -2.31; O -0.59 2.90 0.33; O 0.97 1.30 2.50; O 2.86 -0.24 0.88; O 2.22 2.09 0.00; Ga 0.97 2.68 1.26; O -2.97 0.96 -0.28; O -1.82 0.55 -2.57; O -2.05 -2.08 -1.39; O 0.74 -1.68 2.68; O 0.78 -2.72 -1.77; Ga -2.28 2.37 0.75; O -2.09 1.40 2.36"}, "cell's_gap_eV": {"r²SCAN": 2.08, "HSE06": 3.2, "DD-PBE0": 4.34, "HISS": 4.18, "HSE06, relaxed": 3.25}, "calculated_static_permittivity_in_the_correction": 11.9, "charges": [{"charge": "+1", "starting_structures": "26", "hydrogen_is": "H on metal", "hydrogen": [{"nearest_O_Å": 2.694, "its_metals": "Ga at 1.58 Å (4 O)", "Bader_charge_e": -0.43}], "from_the_chosen_site_Å": 0.51, "film's_change": {"furthest_move": "Ga by 1.09 Å", "move_over_0.5_Å": "1 Ga", "bonds_made": "1 Ga–O"}, "atoms_within_3.5_Å_xyz": "H 0.00 0.00 0.00; Ga -1.48 -0.34 -0.41; O -1.90 -1.05 1.60; O 2.00 0.34 -1.88; O -0.33 2.76 0.75; O -1.85 0.46 -2.16; In -0.49 -0.19 2.88; Ga 2.93 0.06 -0.26; O -2.81 0.95 0.22; O -1.92 -2.11 -0.89; O 0.96 -2.70 -1.27; Ga 1.28 2.40 1.57; O 2.55 1.85 0.30; O 1.11 1.13 2.91; Ga 1.78 -1.48 -2.40; Ga -2.07 2.35 1.22; O 0.03 -1.33 -3.21", "H's_wavenumbers_cm⁻¹": [1814, 688, 626], "formation_energy_eV": {"r²SCAN": 3.72, "HSE06": 3.87, "DD-PBE0": 4.41, "HISS": 4.58, "HSE06, relaxed": 3.91}, "of_which_the_images'_correction_in_r²SCAN_eV": 0.11, "to_add_for_a_free_energy_eV": {"for its H, against 0.05 bar of H₂": {"100 °C": 0.31, "250 °C": 0.43}, "note": "Those two gases can't be in equilibrium together. In H₂, water sets a far lower potential for O, which wasn't calculated."}}, {"charge": "0", "starting_structures": "12, of which 8 gave electrons to the conduction band and 2 trapped their charge elsewhere in the film", "hydrogen_is": "H on metal", "hydrogen": [{"nearest_O_Å": 2.685, "its_metals": "Ga at 1.66 Å (3 O), Ga at 1.84 Å (4 O)", "Bader_charge_e": -0.46}], "trapped_electrons": {"of_the_highest_filled_level": "In with 4 O has 37% (and gains 0.54 e)"}, "from_the_chosen_site_Å": 0.47, "film's_change": {"furthest_move": "In by 2.47 Å", "move_over_0.5_Å": "2 In, 4 O and 1 Ga", "bonds_broken": "4 In–O, 1 Ga–O and 1 Zn–O", "bonds_made": "4 In–O, 2 Ga–O and 1 Zn–O"}, "trapped_electrons'_Kohn–Sham_level_eV": {"r²SCAN": -0.28, "HSE06": -0.8, "DD-PBE0": -1.77, "HISS": -1.3, "HSE06, relaxed": -0.92}, "formation_energy_eV": {"r²SCAN": 6.11, "HSE06": 6.19, "DD-PBE0": 6.38, "HISS": 6.95, "HSE06, relaxed": 6.19}}, {"charge": "−1", "starting_structures": "95, of which 37 gave electrons to the conduction band, 5 trapped their charge elsewhere in the film and 7 went to another place or bonding", "hydrogen_is": "H on metal", "hydrogen": [{"nearest_O_Å": 2.644, "its_metals": "Ga at 1.67 Å (3 O), Ga at 1.82 Å (4 O)", "Bader_charge_e": -0.47}], "trapped_electrons": {"of_the_highest_filled_level": "In with 4 O has 23% (and gains 0.76 e), Ga with 5 O has 14% (and gains 0.36 e)", "closest_of_those_metals": "In–Ga at 2.68 Å, against 3.33 in the perfect film"}, "from_the_chosen_site_Å": 0.64, "film's_change": {"furthest_move": "O by 1.25 Å", "move_over_0.5_Å": "4 O and 2 Ga", "bonds_broken": "1 In–O, 1 Ga–O and 1 Zn–O", "bonds_made": "1 In–O, 2 Ga–O and 1 Zn–O"}, "atoms_within_3.5_Å_xyz": "H 0.00 0.00 0.00; Ga 1.61 0.44 0.08; Ga -1.76 -0.34 -0.30; O 1.95 0.40 -1.73; O -1.92 -0.94 1.62; O -1.85 0.52 -2.01; In -0.43 0.03 2.88; O 0.89 -2.63 -1.11; O -2.01 -2.11 -0.78; O 2.73 -0.29 1.31; O 2.08 2.11 0.75; O -0.57 2.86 0.95; O -2.98 1.04 0.26; Ga 1.84 -1.45 -2.24; O 0.04 -1.30 -3.07; Ga 0.70 2.39 2.30", "H's_wavenumbers_cm⁻¹": [1589, 760, 616], "trapped_electrons'_Kohn–Sham_level_eV": {"r²SCAN": -0.46, "HSE06": -1.09, "DD-PBE0": -2.07, "HISS": -1.61, "HSE06, relaxed": -1.3}, "formation_energy_eV": {"r²SCAN": 5.26, "HSE06": 5.01, "DD-PBE0": 4.69, "HISS": 5.34, "HSE06, relaxed": 4.95}, "of_which_the_images'_correction_in_r²SCAN_eV": 0.07, "to_add_for_a_free_energy_eV": {"note": "Those two gases can't be in equilibrium together. In H₂, water sets a far lower potential for O, which wasn't calculated."}}], "level_(+1/−1)_from_the_conduction_edge_eV": {"r²SCAN": 0.77, "HSE06": 0.57, "DD-PBE0": 0.14, "HISS": 0.38, "HSE06, relaxed": 0.52}, "stable_charge_at_the_conduction_edge,_before_any_hop": {"r²SCAN": "+1", "HSE06": "+1", "DD-PBE0": "+1", "HISS": "+1", "HSE06, relaxed": "+1"}, "those_methods_agree_on_it": true, "formation_energy_of_this_site's_vacancy_with_no_H,_before_any_settling_elsewhere,_by_charge_eV": {"+2": {"r²SCAN": 4.5, "HSE06": 4.86, "DD-PBE0": 5.92, "HISS": 6.1, "HSE06, relaxed": 4.94}, "0": {"r²SCAN": 4.15, "HSE06": 4.01, "DD-PBE0": 4.12, "HISS": 4.49, "HSE06, relaxed": 4.01}}, "energy_of_filling_it_from_H₂,_for_each_H,_with_electrons_at_the_conduction_edge_eV": {"from charge 0 to +1": {"r²SCAN": -0.43, "HSE06": -0.14, "DD-PBE0": 0.29, "HISS": 0.09, "HSE06, relaxed": -0.11}, "from charge +2 to +1": {"r²SCAN": -0.78, "HSE06": -0.99, "DD-PBE0": -1.51, "HISS": -1.52, "HSE06, relaxed": -1.03}}, "notes": ["At charge 0, in r²SCAN, the highest filled level lies over the conduction edge or within 0.6 eV of it, so in a larger cell the band may take its electrons."], "note_on_the_runs": "A run of rough relaxations has up to four, with the time of all and the steps of the longest.", "run_times": ["rough r²SCAN relaxations of a search, in our DFT code, 74 runs (174 atoms): 82 to 2,493 s each on 4 vCPUs (AMD EPYC, AMD EPYC 9755, Intel Xeon).", "relaxations with a learned potential, and not DFT (174 atoms): 5 s on one shared H100.", "r²SCAN relaxation and single point, in our DFT code, 5 runs (174 atoms): 151 to 615 s each on 8 vCPUs (AMD EPYC, AMD EPYC 9755).", "single points in HSE06, DD-PBE0, HISS, with the search for lower states, in our DFT code, 4 runs (174 atoms): 41 to 98 s each on one H100.", "HSE06 relaxation and single point, in our DFT code, 4 runs (174 atoms): 25 to 47 s each on one H100.", "r²SCAN force constants by finite differences, in our DFT code, 3 runs (174 atoms): 263 to 675 s each on 8 vCPUs (AMD EPYC 9755, Intel Xeon).", "the molecule O₂ in each method, in our DFT code (2 atoms): 68 s on one H200.", "the molecule H₂ in each method, in our DFT code (2 atoms): 68 s on one H200.", "rough r²SCAN relaxations of a search, in our DFT code (174 atoms): 8 s on one H200.", "r²SCAN relaxation and single point, in our DFT code (174 atoms): 13 s on one H100.", "single points in HSE06, DD-PBE0, HISS, with the search for lower states, in our DFT code (174 atoms): 50 s on one H200.", "HSE06 relaxation and single point, in our DFT code (174 atoms): 20 s on one H200.", "single points in r²SCAN, HSE06, DD-PBE0, HISS, with the search for lower states, in our DFT code (174 atoms): 117 s on one H200.", "single points in HSE06, with the search for lower states, in our DFT code (174 atoms): 35 s on one H200."]}